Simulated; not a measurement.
{"formula": "K2Cd3O4", "space_group": "C2/c", "property": "electric field gradients and quadrupole couplings", "method": {"name": "r²SCAN", "program": "dft", "known_error": "In our tests on 74 crystals, 83 quadrupole couplings of various elements lay typically 10% from the measured ones, and within 25% four times in five, though small ones can be far off."}, "notes": ["The gradients are for atoms at rest. Vzz is the tensor's principal value of largest size. A coupling is the size of eQVzz/h, for the isotope's tabulated quadrupole moment Q (Stone, IAEA, INDC(NDS)-0833, 2021). A site's number counts its element's sites in the structure's order.", "The remaining notes are on the crystal's structure and ground state.", "The gap of an oxide of Zn, Cd, In or tetravalent Sn in r²SCAN is often half the real one."], "structure": {"cell": {"a": 15.845, "b": 6.34, "c": 6.44, "beta": 106.19}, "sites": [["K", "8f", 0.1041, 0.0838, 0.4421], ["Cd", "4e", 0, 0.5429, 0.25], ["Cd", "8f", 0.1883, 0.3971, 0.095], ["O", "8f", 0.0518, 0.2908, 0.0621], ["O", "8f", 0.1978, 0.3094, 0.7674]], "relaxed_in": "r²SCAN", "starting_structure": "a guess, made by putting other elements into another crystal's structure, and relaxing or resizing it with learned potentials"}, "values": {"sites": {"K": {"Vzz_1e21_V_per_m2": 1.92, "asymmetry": 0.57, "Vzz_axis": "at 82° to its shortest bond (to O)", "isotope": "39K", "quadrupole_coupling_size_MHz": 2.81, "highest_NQR_line_MHz": 1.48}, "Cd1": {"Vzz_1e21_V_per_m2": 16.2, "asymmetry": 0.67}, "Cd2": {"Vzz_1e21_V_per_m2": 12.8, "asymmetry": 0.49}, "O1": {"Vzz_1e21_V_per_m2": -2.21, "asymmetry": 0.46, "isotope": "17O", "quadrupole_coupling_size_MHz": 1.37, "highest_NQR_line_MHz": 0.396}, "O2": {"Vzz_1e21_V_per_m2": -4.61, "asymmetry": 0.74, "isotope": "17O", "quadrupole_coupling_size_MHz": 2.85, "highest_NQR_line_MHz": 0.787}}}, "ground_state": {"method": "r²SCAN", "program": "dft", "energy_above_hull_meV_per_atom": 15, "magnetic_order": "none"}, "run_times": {"this_property": ["r²SCAN single point with electric field gradients (18 atoms, 120 k-points): 14 s on 16 vCPUs (Intel Xeon)."]}}